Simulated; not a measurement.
{"formula": "SiP", "space_group": "Cmc2_1", "property": "relaxed structure and ground state", "method": {"name": "r²SCAN", "program": "dft", "in_general": "The crystal is relaxed with density functional theory in a plane-wave PAW code, using r²SCAN, a meta-GGA functional, with spin. DFT starts from a learned potential's guess (PET-MAD or PET-OMat) where that lies near the starting structure, and from the starting structure too where the guess goes far. A few collinear magnetic orders are tried wherever a moment survives, and the relaxation keeps the starting symmetry unless such an order lowers it. All this is at 0 K, for perfectly ordered crystals, without zero-point energy, spin–orbit coupling, a Hubbard U or long-range dispersion forces."}, "structure": {"cell": {"a": 3.524, "b": 20.533, "c": 14.488}, "sites": [["Si", "4a", 0, 0.0597, 0], ["Si", "4a", 0, 0.1706, 0.04], ["Si", "4a", 0, 0.2022, 0.6081], ["Si", "4a", 0, 0.2053, 0.4465], ["Si", "4a", 0, 0.4325, 0.932], ["Si", "4a", 0, 0.4355, 0.0937], ["P", "4a", 0, 0.0006, 0.6336], ["P", "4a", 0, 0.1141, 0.359], ["P", "4a", 0, 0.231, 0.9065], ["P", "4a", 0, 0.3107, 0.636], ["P", "4a", 0, 0.3443, 0.1812], ["P", "4a", 0, 0.4591, 0.404]], "relaxed_in": "r²SCAN", "starting_structure": "a measured one from the Crystallography Open Database", "before_relaxation": {"space_group": "Cmc2_1", "cell": {"a": 3.526, "b": 20.563, "c": 13.666}, "sites": [["Si", "4a", 0, 0.06, 0], ["Si", "4a", 0, 0.1707, 0.0422], ["Si", "4a", 0, 0.2019, 0.6147], ["Si", "4a", 0, 0.2048, 0.443], ["Si", "4a", 0, 0.4326, 0.9279], ["Si", "4a", 0, 0.4358, 0.0994], ["P", "4a", 0, 0.0003, 0.6423], ["P", "4a", 0, 0.1138, 0.3497], ["P", "4a", 0, 0.231, 0.9001], ["P", "4a", 0, 0.3104, 0.6447], ["P", "4a", 0, 0.3445, 0.1928], ["P", "4a", 0, 0.4588, 0.3975]]}}, "values": {"volume_Å3_per_atom": 21.84, "density_g_per_cm3": 2.25, "formation_energy_eV_per_atom": -0.182, "cohesive_energy_eV_per_atom": 4.21, "band_gap_eV": 1.67, "least_direct_gap_eV": 1.77, "magnetic_order": "none"}, "measured": ["Measured at an unlisted temperature: a = 3.526 Å, b = 20.563 Å and c = 13.666 Å (Li et al., CrystEngComm, 2017; COD 7229436). The relaxed volume is 5.8% larger. In the measured cell, the relaxed fractional coordinates put every atom within 0.15 Å of its measured place."], "notes_on_the_results": {"notes": ["Relaxed SiP: space group Cmc2_1, 24 atoms in the primitive cell, 21.84 Å³ per atom, 2.25 g/cm³", "Neighbours: Si1, Si2, Si3, Si4, Si5 and Si6 have 3 P at 2.26 to 2.30 Å and 1 Si at 2.34 to 2.35 Å [SiP₃, with angles of 101 to 115°]. P1, P2, P3, P4, P5 and P6 have 3 Si at 2.26 to 2.30 Å.", "The strongest bonds, judged by their lengths, form layers, and the shortest contact between those is P–P at 3.99 Å.", "Formation energy: −0.182 eV per atom, from Si (space group Fd-3m) and black P (space group Cmce; measured enthalpies usually start from red P or else from white P, which lies higher).", "Cohesive energy: 4.21 eV per atom, from free atoms. The elements' own are Si 4.67, P 3.39. The calculated values leave out spin–orbit coupling, which lowers the cohesive energy of this crystal by 0.01 eV per atom, to 4.20. That estimate has only the changes in the elements' own cohesive energies.", "Magnetism: no moments survive from a start with parallel spins.", "Band gap (r²SCAN): 1.67 eV, indirect, from a point near k = (0.08, 0.07, 0) to a point near k = (0.35, 0.93, 0). The least direct gap is 1.77 eV, at Γ. Here k is in the reciprocal axes of the conventional cell."]}, "run_times": {"this_calculation": ["r²SCAN single point (24 atoms, 20 k-points, spin-polarised): 2.4 min on 4 vCPUs (Intel Xeon).", "r²SCAN relaxation, 2 runs (24 atoms): 27 s (20 k-points, 6 steps) and 29 s (135 k-points, 2 steps) on 16 vCPUs (AMD EPYC).", "r²SCAN single point with band energies, 3 runs (24 atoms, 20 k-points): from 13 s (bands at 38 k-points) to 50 s (bands at 68 k-points) on 16 vCPUs, summing to 80 s.", "Together these used 46 vCPU-minutes."]}}